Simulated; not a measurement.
{"property": "capture of carriers at a defect's level", "host": "α-quartz SiO₂", "formula": "SiO2", "space_group": "P3_221", "defect": "Hf on a site of Si next to an interstitial O", "symbol": "Hf_Si–O_i", "level": "(0/-1)", "series": ["Capture at the levels of Hf_Si–O_i in α-quartz SiO₂", "Capture at the (0/-1) level of Hf_Si in α-quartz SiO₂, alone and with a neighbouring defect", "Capture at the (0/-1) level of O_i in α-quartz SiO₂, alone and with a neighbouring defect"], "method": "Every value is calculated by DFT, and not measured, in our plane-wave PAW DFT code. Each is under its method's name: the screened hybrid HSE06; DD-r²SCAN, which is r²SCAN with a share of 1/ε∞ = 0.417 of unscreened exact exchange; the middle-range hybrid HISS; or plain r²SCAN, whose gap is too narrow. The cell has 144 sites, on r²SCAN's lattice, with one mean-value k-point and smooth cutoffs centred on 510 eV (HSE06 and HISS) and 540 eV (DD-r²SCAN and r²SCAN). Each charge's start came from a search of many sites, shapes and spins in r²SCAN and HSE06, on an earlier build. HSE06 relaxed those starts. To find two states that a downhill path joins, one charge's structure is then given the other charge and relaxed. Each method relaxed both states at those spins, and followed each along the line through the minima, with closed shells kept unpolarised. Lower electronic states were searched for at both minima's structures, and not at the other points. The points take a looser SCF tolerance than the default, which moved a test's energy by under 0.2 meV. Where the carrier leaves its orbital on the defect, the difference of the two curves is extended as a straight line. Levels have Kumagai and Oba's correction (Phys. Rev. B 89, 195205), and count from that method's own band edges. The ions beyond the cell are added, as a second vibration that a point charge displaces, to the relaxation energies, Huang–Rhys factors, light, barriers and cross-sections. Cross-sections follow Alkauskas, Yan and Van de Walle (Phys. Rev. B 90, 075202), on each method's anharmonic curves. All take HSE06's electron–phonon coupling with the bands within 26 meV of the edge, uncorrected for the cell's charge, and a point charge's Sommerfeld factor at HSE06's harmonic mean mass. That analysis is by our own code. There is no spin–orbit coupling, dispersion term, vibrational entropy or narrowing of the gap by vibrations.", "lab_check": {"result": "This kind missed most of the marks that were set before it was compared with measurements. Only its levels passed. The figures are HSE06's, mostly for Si, Ge and GaN, and no gate oxide or silicon nitride was checked.", "levels": "Passed in HSE06 and DD-r²SCAN, and missed in the other two. 55 of 57 were found, and missed by 0.13 eV on average (10% of the gap), and by up to 0.67. DD-r²SCAN's missed by 0.13, HISS's by 0.18 and r²SCAN's by 0.28. Differences within a host missed by 0.14 eV, which is 90% of their mean size, though those over 0.2 eV had the right sign in 93% of pairs. The only three in oxides (Ga₂O₃ and ZnO) were all about 0.4 eV too shallow (34 to 71% of their depth). HSE06's gaps of GaN and AlN are 8% too narrow, and the other hybrids' 5 to 16% too wide. Oxides' gaps may be further off.", "relaxation_energies": "Missed. 20 were too large by 0.17 eV on average (53% of the measured mean), as an offset and not a factor, and the other hybrids' were larger still. In GaN about 0.07 eV of that comes from how the measured ones are defined. Changes within a host were good to 28%, and those over 0.1 eV had the right sign in 96% of pairs. Ten phonon energies were 37% too low, largely as they leave out the ions beyond the cell.", "light": "Missed. All 16 energies were too low, by 0.45 eV on average (17%; DD-r²SCAN's missed by 12% and HISS's by 11%) and by up to 1.3 in ZnO, though changes over 0.2 eV within a host all had the right sign. Ten widths in GaN were within 11% on average, but their order was unreliable.", "cross_sections": "Missed badly. 30 of 44 got a value. The 16 that release under three times their relaxation energy were off by a median factor of 10, and by up to 10⁵. The other 14 were off by a median factor of about 6,000, and by up to 10¹⁰ or more, nearly all too low, as were all 7 at attractive centres.", "barriers": "Missed. The cross-sections' own had a value for only 11, which missed by 0.02 eV on average, or as much as their size. Of the 16 classical barriers on the curves, 8 were under 0.1 eV, and the rest were 0.12 to 2.3 eV. So a high barrier or a small cross-section here doesn't show that the real capture is slow."}, "known_error": "A random sample, of 69 levels of 25 defects, was repeated in HSE06 in a cell about twice as large, at one k-point. In gaps over 2 eV the levels moved by 0.3% of the gap on average, the relaxation energies by 1.5% of their mean and the barriers by 5% of theirs. In narrower gaps those were 1.3%, 7% and 27%, the last mostly in a few cases. Cross-sections typically moved under twofold, but at worst by over 10⁵ (in Ge). By the later, fuller set of those repeats, about one in nine distances between the minima, and one in seven Huang–Rhys factors, moved by 10% or more. Searching 26 crossings in all coordinates changed their barriers by about 20% of their mean, and lowered 5 by over 0.1 eV. In a small cell, VASP's HSE06 repeated 172 sums of the two relaxation energies to 0.3% of their mean in the wider gaps, and to 0.5% in the narrower. In one more it ended in another electronic state, and was 55% higher. A barrier that rests on an extended curve is rough. Searching 61 defects again, with three times the random moves, found a lower state at 7 of their 183 stable charges (4%).", "definitions": "Q is the mass-weighted distance along the straight line from the higher charge's minimum (x = 0) to the lower's (x = 1). A charge's relaxation energy is its energy at the other's structure above its own minimum. Its phonon energy is from the cell's curvature along Q about that minimum, and its Huang–Rhys factor counts the phonons in its relaxation. A barrier on the curves is the least classical energy at which the two states meet, with the carrier at its band's edge. Tunnelling or a crossing off the line can make a real activation energy far lower, and a repulsive centre's field adds to it. Marcus's is (released − λ)²/4λ, for the mean relaxation energy λ, where the two are within twofold. A capture is inverted if it releases more than the final charge's relaxation energy. Light's energies are vertical ones, between the level and that band's edge. They're given where they lie in the gap and both charges keep the carrier on the defect, and don't show that it glows. A width is at half height, for a Gaussian. It takes one vibration along the line for all those in the cell, and so is narrower than they would give wherever soft and stiff ones both take part. A cross-section is for direct capture by many phonons alone, into one final structure, and is the coefficient over √(3kT/m), with the density-of-states mass. It leaves out capture through excited or hydrogen-like states, other vibrations, Auger capture and light, so a real one can be far larger. The carrier is taken to be in its band, though many oxides trap holes by themselves. A host's atom between the sites, with an empty site beside it, has sometimes just swung aside by about 1 Å, with its bonds whole. A small v is a vacancy.", "notes_with_values_in_HSE06_unless_they_name_another_method": ["Some of these results are doubtful; see the notes after them."], "band_gap_eV": {"HSE06": 7.82, "DD-r²SCAN": 10.58, "HISS": 8.97, "r²SCAN": 6.61}, "level_above_valence_band_eV": {"HSE06": 3.56, "DD-r²SCAN": 5.15, "HISS": 4.28, "r²SCAN": 2.53}, "distance_between_the_minima_u½Å": {"HSE06": 4.19, "DD-r²SCAN": 4.68, "HISS": 4.89, "r²SCAN": 3.94}, "longest_move_of_an_atom_Å": {"HSE06": 0.49, "DD-r²SCAN": 0.53, "HISS": 0.59, "r²SCAN": 0.48}, "part_of_each_relaxation_energy_from_ions_beyond_the_cell_eV": 0.33, "states": [{"charge": 0, "net_spin_μB": 0, "structure_in_HSE06": "One O lies between the sites, with 1 O at 1.49 Å and 1 Hf at 2.02 Å. One Hf lies on a 4-fold site of Si, with 5 O at 1.92 to 2.14 Å. Those two atoms are 2.02 Å apart.", "relaxation_energy_eV": {"HSE06": 2.75, "DD-r²SCAN": 3.33, "HISS": 3.23, "r²SCAN": 2.12}, "phonon_energy_meV": {"HSE06": 43, "DD-r²SCAN": 39, "HISS": 36, "r²SCAN": 43}, "Huang_Rhys_factor": {"HSE06": 59.0, "DD-r²SCAN": 80.0, "HISS": 82.0, "r²SCAN": 44.0}}, {"charge": -1, "net_spin_μB": 1, "structure_in_HSE06": "One O lies between the sites, with 1 Si at 1.79 Å, 1 Hf at 2.05 Å and 1 O at 2.05 Å. One O lies between the sites, with 1 Si at 1.68 Å, 1 Hf at 2.05 Å and 1 O at 2.05 Å. One Hf lies on a 4-fold site of Si, with 5 O at 1.94 to 2.05 Å. A 2-fold site of O is empty, 1.19 Å from the O, 1.04 Å from the O and 1.35 Å from the Hf.", "relaxation_is_a_rough_one_from_an_extended_curve_in": "HSE06, HISS and r²SCAN", "relaxation_energy_eV": {"HSE06": 4.91, "DD-r²SCAN": 5.56, "HISS": 5.67, "r²SCAN": 4.23}, "phonon_energy_meV": {"HSE06": 45, "DD-r²SCAN": 45, "HISS": 46, "r²SCAN": 43}, "Huang_Rhys_factor": {"HSE06": 100.0, "DD-r²SCAN": 120.0, "HISS": 120.0, "r²SCAN": 93.0}}], "electron_capture": {"reaction": "Hf_Si–O_i(0) + e⁻ → Hf_Si–O_i(-1)", "centre": "neutral", "energy_released_eV": {"HSE06": 4.26, "DD-r²SCAN": 5.43, "HISS": 4.69, "r²SCAN": 4.08}, "barrier_rests_on_an_extended_curve_in": "HSE06, HISS and r²SCAN", "barrier_on_the_curves_eV": {"HSE06": 0.02, "DD-r²SCAN": 0.0, "HISS": 0.04, "r²SCAN": 0.0}, "Marcus's_barrier_eV": {"HSE06": 0.01, "DD-r²SCAN": 0.05, "HISS": 0.0, "r²SCAN": 0.06}, "absorbed_light_that_frees_the_carrier_eV": {"HSE06": 7.01, "DD-r²SCAN": 8.76, "HISS": 7.92, "r²SCAN": 6.2}, "direct_multiphonon_cross_section_at_300_K_cm²": {"HSE06": 7.5e-16, "DD-r²SCAN": 1.7e-15, "HISS": 5e-16, "r²SCAN": 1.3e-15}, "its_range_among_the_hybrids_in_decades": 0.5, "in_HSE06": {"coupling_eV_per_u½Å": 0.011, "coupling_taken_at": "Hf_Si–O_i(-1)", "Sommerfeld_factor_at_300_K": 1.0, "coefficient_at_300_K_cm³_per_s": 1.2e-08, "cross_section_cm²": {"150 K": 1e-15, "450 K": 6e-16}, "its_activation_energy_near_300_K_eV": -0.01}}, "hole_capture": {"reaction": "Hf_Si–O_i(-1) + h⁺ → Hf_Si–O_i(0)", "centre": "attractive", "energy_released_eV": {"HSE06": 3.56, "DD-r²SCAN": 5.15, "HISS": 4.28, "r²SCAN": 2.53}, "barrier_on_the_curves_eV": {"r²SCAN": 0.07}, "Marcus's_barrier_eV": {"HSE06": 0.0, "DD-r²SCAN": 0.03, "HISS": 0.0, "r²SCAN": 0.03}, "emitted_light_eV": {"HSE06": 0.81, "DD-r²SCAN": 1.82, "HISS": 1.05, "r²SCAN": 0.41}, "its_width_at_0_K_eV": {"DD-r²SCAN": 0.75, "HISS": 0.71}, "doubts_on_the_cross_section": "In HSE06, HISS and r²SCAN the curves cross close to the minimum at which the coupling was taken, where a coupling that is linear in the move vanishes, so the cross-section may be off tenfold or more, mostly by being too small. An attractive centre often captures much faster through its hydrogen-like states.", "direct_multiphonon_cross_section_at_300_K_cm²": {"HSE06": 2.9e-16, "DD-r²SCAN": 1.9e-19, "HISS": 1.1e-16, "r²SCAN": 1.4e-15}, "its_range_among_the_hybrids_in_decades": 3.2, "in_HSE06": {"coupling_eV_per_u½Å": 0.013, "coupling_taken_at": "Hf_Si–O_i(-1)", "Sommerfeld_factor_at_300_K": 63.0, "coefficient_at_300_K_cm³_per_s": 1.7e-09, "cross_section_cm²": {"150 K": 3.4e-16, "450 K": 3.5e-16}, "its_activation_energy_near_300_K_eV": 0.01}}, "agreement_between_methods": {"the_level_lies": {"in the gap's lower half": "HSE06, DD-r²SCAN, HISS and r²SCAN"}, "the_lower_barrier_on_the_curves_is": {"the electron's": "HSE06, DD-r²SCAN, HISS and r²SCAN"}, "the_electron's_capture_is": {"not inverted": "HSE06, DD-r²SCAN, HISS and r²SCAN"}, "the_hole's_capture_is": {"inverted": "HSE06, DD-r²SCAN, HISS and r²SCAN"}, "range_of_λ_among_the_hybrids_as_percent_of_its_mean": 15}, "atoms_in_HSE06": {"orbital_that_takes_the_carrier": "By Löwdin's projections at x = 0.4 and one k-point, which can make like atoms differ, it has 53% on O1 (mostly p) and 42% on O2 (mostly p), and 0% on the half of the atoms that is furthest from the defect.", "bonds_and_near_distances_that_change_most_Å_from_0_to_-1": ["O1–O2 1.490 → 2.048", "O1–Si1 2.207 → 1.786", "O2–Hf1 2.139 → 2.050", "Si1–O8 1.603 → 1.691", "O6–Si1 1.600 → 1.660", "Si1–O7 1.600 → 1.653"], "columns": "atom | place at x = 0, in Å from the defect's middle | move to x = 1, in Å | moments at x = 0 and 1, in μB | Bader charges likewise", "nearest_atoms": ["O1 | -0.34 0.95 -0.02 | 0.20 0.19 0.17 | 0.00 0.54 | -0.63 -1.09", "Hf1 | 0.34 -0.95 0.02 | -0.11 0.09 0.08 | 0.00 0.00 | 2.73 2.73", "O2 | -1.10 0.25 1.05 | -0.12 -0.37 0.29 | 0.00 0.41 | -0.92 -1.22", "O3 | -0.80 -2.32 -0.72 | -0.04 0.03 0.01 | 0.00 0.00 | -1.50 -1.53", "O4 | 1.59 -0.47 -1.36 | -0.11 0.03 0.00 | 0.00 0.00 | -1.49 -1.52", "O5 | 1.45 -1.62 1.45 | 0.03 0.01 -0.06 | 0.00 0.00 | -1.51 -1.52", "Si1 | -0.71 1.51 2.09 | 0.04 -0.14 -0.24 | 0.00 0.01 | 3.34 3.34", "O6 | -1.27 2.86 1.44 | -0.08 -0.03 0.01 | 0.00 0.00 | -1.67 -1.67", "O7 | 0.85 1.49 2.46 | 0.02 -0.01 -0.02 | 0.00 0.00 | -1.67 -1.68", "O8 | -1.53 1.04 3.38 | 0.09 0.15 -0.04 | 0.00 0.01 | -1.67 -1.66"]}, "curves_in_HSE06": {"columns": "x | Q in u½Å | the cell's energy in eV above its own minimum, of Hf_Si–O_i(0) | of Hf_Si–O_i(-1). Brackets mark a point that the curve leaves out, as one charge's electrons are changing their state there or before it, and a dash one that wasn't obtained.", "points": ["-0.68 | -2.86 | 2.630 | –", "-0.53 | -2.21 | 1.434 | –", "-0.37 | -1.54 | 0.634 | –", "-0.21 | -0.87 | 0.183 | (5.009)", "0.00 | 0.00 | 0.000 | (4.559)", "0.20 | 0.84 | 0.138 | 2.925", "0.40 | 1.67 | 0.502 | 1.610", "0.60 | 2.51 | 1.036 | 0.703", "0.80 | 3.35 | 1.692 | 0.174", "1.00 | 4.19 | 2.415 | 0.000", "1.18 | 4.94 | 3.090 | 0.139", "1.37 | 5.75 | 3.867 | 0.600", "1.57 | 6.57 | (4.782) | 1.396", "1.78 | 7.45 | (5.990) | 2.581"]}, "host_crystal": {"primitive_cell_Å": ["4.9192 0.0000 0.0000", "-2.4596 4.2602 0.0000", "0.0000 0.0000 5.4160"], "supercell_matrix": [[-2, 1, 0], [-2, -3, 0], [2, 1, 2]], "nearest_image_Å": 13, "means_over_directions_in_r²SCAN": {"optical_permittivity": 2.4, "static_permittivity": 4.5, "mean_longitudinal_optical_phonon_meV": 124}, "masses_of_one_band_and_valley_in_HSE06": {"electron": {"density_of_states": 0.49, "harmonic_mean": 0.49}, "hole": {"density_of_states": 4.2, "harmonic_mean": 3.0}}}, "notes_on_the_results": {"notes_with_values_in_HSE06_unless_they_name_another_method": ["At the other charge's structure Hf_Si–O_i(0) has a lower electronic state than the one whose values are given: by 0.24 eV in HSE06 (net spin 0 μB), 0.91 eV in DD-r²SCAN (net spin 0 μB), 0.58 eV in HISS (net spin 0 μB) and 0.08 eV in r²SCAN (net spin 0 μB).", "A level that involves a strongly relaxed state can depend on the cell. "]}, "run_times": ["HSE06 relaxation and search for lower electronic states in our DFT code, 3 runs (145 atoms): 20 to 28 s each on one H100.", "HSE06 in our DFT code: both charges' relaxations, the points of both curves, and the searches for lower electronic states (145 atoms): 148 s on one H100.", "HSE06 relaxation of the perfect supercell, and band edges in the primitive cell, in our DFT code (144 atoms): 15 s on one H200.", "HSE06 electron–phonon couplings with the band edges in our DFT code (145 atoms): 137 s on one H100.", "DD-r²SCAN in our DFT code: both charges' relaxations, the points of both curves, and the searches for lower electronic states (145 atoms): 223 s on one H100.", "DD-r²SCAN relaxation of the perfect supercell, and band edges in the primitive cell, in our DFT code (144 atoms): 14 s on one H200.", "HISS in our DFT code: both charges' relaxations, the points of both curves, and the searches for lower electronic states (145 atoms): 220 s on one H100.", "HISS relaxation of the perfect supercell, and band edges in the primitive cell, in our DFT code (144 atoms): 24 s on one H200.", "r²SCAN in our DFT code: both charges' relaxations, the points of both curves, and the searches for lower electronic states (145 atoms): 834 s on 32 vCPUs (AMD EPYC 9755).", "r²SCAN relaxation of the perfect supercell, and band edges in the primitive cell, in our DFT code (144 atoms): 10 s on 32 vCPUs (AMD EPYC)."]}